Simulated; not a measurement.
{"formula": "C6H8ClNO3", "space_group": "P2_1/c", "property": "Bader charges", "method": {"name": "r²SCAN+rVV10, with Bader's analysis of the density", "program": "our DFT code", "known_error": "In our tests on over 100 crystals, our DFT code's and VASP's mean charges of an element differed by 0.01 e in the median, and by about 0.3 e at most, in perchlorates, where our DFT code's match a calculation with all the electrons."}, "notes": ["Sites are numbered by element in the order of the structure's list, and are given only where an element's atoms differ by 0.05 e or more.", "A Bader charge is not an oxidation state: in a salt it's usually smaller, and in an alloy it also counts how the atoms share the space.", "Our own script averages the atoms' charges, and gives any maximum of the density on a bond between two like atoms of a non-metal or metalloid to those atoms.", "The remaining notes are on the crystal's structure and ground state.", "In a crystal of molecules, the gap in r²SCAN+rVV10 was typically 35 to 45% narrower than by G₀W₀ in our tests."], "values": {"mean_charges_e": {"C": 0.47, "H": 0.37, "O": -1.24, "N": -1.35, "Cl": -0.76}, "charges_of_unlike_sites_e": {"C1": 0.01, "C2": 0.5, "C3": 0.03, "C4": 0.03, "C5": 1.77, "C6": 0.5, "H1": 0.12, "H2": 0.52, "H3": 0.13, "H4": 0.16, "H5": 0.17, "H6": 0.67, "H7": 0.61, "H8": 0.61}, "mean_basin_volumes_Å3": {"C": 9.5, "H": 4.0, "O": 18.0, "N": 12.8, "Cl": 34.1}}, "structure": {"cell": {"a": 6.767, "b": 8.31, "c": 14.349, "beta": 109.99}, "sites": [["C", "4e", 0.0027, 0.1028, 0.1903], ["C", "4e", 0.0594, 0.2034, 0.0459], ["C", "4e", 0.1187, 0.1015, 0.1268], ["C", "4e", 0.1702, 0.704, 0.3288], ["C", "4e", 0.1692, 0.2212, 0.9721], ["C", "4e", 0.2248, 0.6982, 0.9117], ["H", "4e", 0.0473, 0.0264, 0.2552], ["H", "4e", 0.1542, 0.6284, 0.0333], ["H", "4e", 0.2626, 0.7068, 0.2803], ["H", "4e", 0.2538, 0.024, 0.139], ["H", "4e", 0.3571, 0.6163, 0.9315], ["H", "4e", 0.3891, 0.1348, 0.9307], ["H", "4e", 0.4329, 0.1121, 0.7889], ["H", "4e", 0.4912, 0.7248, 0.1551], ["O", "4e", 0.1089, 0.1789, 0.4064], ["O", "4e", 0.3248, 0.1203, 0.9863], ["O", "4e", 0.4921, 0.1597, 0.8553], ["N", "4e", 0.1096, 0.7016, 0.9708], ["Cl", "4e", 0.3836, 0.4887, 0.1487]], "relaxed_in": "r²SCAN+rVV10", "starting_structure": "a measured one from the Crystallography Open Database"}, "ground_state": {"method": "r²SCAN+rVV10", "program": "our DFT code", "energy_above_hull_meV_per_atom": 169, "magnetic_order": "none"}, "notes_on_the_results": {"notes": ["The remaining notes are on the crystal's structure and ground state.", "Its volume ends 6% smaller than in the measured structure from which it began. The calculation leaves out thermal and zero-point expansion."]}, "run_times": {"this_property": ["Our DFT code, r²SCAN+rVV10 single point with Bader charges (76 atoms, 60 k-points): 35 s on 16 vCPUs (AMD EPYC)."]}}